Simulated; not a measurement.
{"title": "On ZnF₂(110), one Zn atom takes 2 OH in exchange for the surface's halide", "sort": "ligand exchange", "process": "A model of a step in thermal atomic layer etching. Materials and reagents are varied systematically, so this pair needn't be a known or workable etch.", "surface": "ZnF₂(110). The reacting atom is one of the top Zn atoms, chosen for its low coordination. It starts with 5 F as neighbours, of which no F is terminal.", "notation": "Each energy is that of its equation's right side less the left, so it's negative where energy is released. What isn't in square brackets is a gas.", "series": [{"series": "On fluorides and fluorinated surfaces, a metal atom takes 2 OH in exchange for the surface's halide", "what_changes": "the surface", "here": "ZnF₂(110)"}, {"series": "On ZnF₂(110), one Zn atom takes 2 of an anionic ligand in exchange for the surface's halide", "what_changes": "the ligand", "here": "OH"}, {"series": "On ZnF₂(110), one Zn atom takes one OH after another", "what_changes": "their number", "here": 2}, {"series": "On fluorides and fluorinated surfaces, a metal atom takes as many OH as its valence", "what_changes": "the surface", "here": "ZnF₂(110)"}], "method": {"slab": "The slab was cut from the crystal, at r²SCAN+rVV10's lattice, as a stoichiometric and nonpolar one whose ending the learned potential PET-MAD chose. Both its sides were relaxed in r²SCAN+rVV10 before its lowest atoms were held. For this record DFT relaxed all but the 40 held atoms of the slab's 144 (Zn₄₈F₉₆), in a periodic cell of 13.24 by 14.13 Å at 62° (1.65 nm²) that is 30 Å high.", "dft": "Plane-wave PAW DFT in our DFT code, with a cutoff of 570 eV (around which the plane waves fade out), the Γ point alone, Gaussian smearing of 0.02 eV and a dipole correction. Each gas is one molecule in a box, at the same cutoff. Structures were converged on r²SCAN+rVV10's own forces, to 0.03 eV/Å unless a doubt says otherwise, by our optimiser, in which a learned potential only chooses the next point. Each energy is then a single point with a search for lower electronic states, magnetic ones included. The values in HSE06-D3(BJ), rev-vdW-DF2, RPBE and ωB97M-V are such single points on r²SCAN+rVV10's structures, and not those methods' own minima or saddles. RPBE has no dispersion term, so can put a state that dispersion binds, as it does a large adsorbed molecule, far too high.", "search": "Each changed surface was searched with the potential PET-MAD-S 1.6, learned from r²SCAN without spin, with D3(BJ) added, in 144 to 624 relaxations from random starts, short hot dynamics, ligands placed anew and hops of anions. Only forms in which every ligand is whole and bonded to the reacting atom, and no other metal atom has moved by over 1.6 Å, were counted. Those counts include a deeper search, from new starts and with more moves of anions, for the surface with 2 OH on its Zn atom and 2 F fewer and the surface without its Zn atom and 2 F. The vacancy was also searched without the limit on moves. Molecules' shapes and spins were searched with the learned potential OrbMol-v2. DFT relaxed the lowest one or few of each, and its own lowest is given. A lower form may exist.", "crystal": "The bulk crystal is ZnF₂ in the space group P4_2/mnm, relaxed in r²SCAN+rVV10, with a 5×5×7 mesh of k-points."}, "known_errors": ["This sort missed our check against the temperatures at which chlorosilanes and TiCl₄ begin to etch fluoride powders, which tests only an order. Over 17 cases, the energy of an atom's whole removal from one flat face in r²SCAN+rVV10 put 28 of 38 like pairs (74%) in the measured order, where the mark was 75% and chance gives 50%. Those cases rest on seven slabs, and no other ligand or sort of surface was tested.", "A search with twice the effort and another seed led DFT to a form of one of the changed surfaces over 0.1 eV lower in 11 of 46 repeated cases (by up to 1.33 eV). Those repeats were made without any deeper search. On halides, slabs with 1.5 to 2.1 times the atoms changed 12 cases' energies by 0.076 eV on average (2.1% of their mean size), and by at most 0.22. VASP, on the same structures and where it found the same total moments, changed 26 cases' energies by 0.035 eV on average (1.3% of their mean size), and by at most 0.18. A finer k-mesh changed 24 cases' energies by 0.007 eV on average (0.2% of their mean size), and by at most 0.08.", "With two or more ligands on the atom, one search alone can miss a far lower form. ", "Molecules and crystals passed our check of the changes between like cases, against measured or tabulated enthalpies, which include the vibrations that these energies lack. r²SCAN+rVV10's mean errors, with their shares of the enthalpies' mean size, were 0.17 eV (5%) for 19 sublimations of halides, 0.10 eV (9%) for 13 gaseous dimers and adducts, 0.31 eV (33%) for 9 gas reactions that each exchange two to four F for Cl (half of it from InF₃ alone) and 0.33 eV (35%) for 4 reactions that form gaseous acetylacetonates. In the first two groups its values mostly lie above the enthalpies. On r²SCAN+rVV10's structures the four shares were 4, 8, 50 and 52% in HSE06-D3(BJ); 11, 10, 39 and 46% in rev-vdW-DF2; 43, 42, 41 and 53% in RPBE; 4, 5, 35 and 24% in ωB97M-V.", "Energies are electronic ones, extrapolated to no smearing, with no zero-point, thermal or entropy terms and no spin–orbit coupling. They hold for this slab and coverage, and the slab's size wasn't varied for this case.", "These are differences between minima. No barrier was calculated, nor any decomposition of the ligands, and each gas is the one written molecule, though some would condense or form larger ones."], "values": [{"quantity": "energy to take up the last ligand from its acid", "definition": "[the surface with 1 OH on its Zn atom and 1 F fewer] + H₂O → [the surface with 2 OH on its Zn atom and 2 F fewer] + HF", "eV": {"r²SCAN+rVV10": 0.14, "HSE06-D3(BJ)": 0.1, "rev-vdW-DF2": 0.1, "RPBE": 0.22, "ωB97M-V": 0.15}, "agreement": "The 4 methods with dispersion agree on the sign, and span 0.05 eV, or 36% of r²SCAN+rVV10's value. RPBE, without dispersion, has the same sign as r²SCAN+rVV10."}, {"quantity": "energy for the atom to leave with its ligands", "definition": "[the surface with 2 OH on its Zn atom and 2 F fewer] → [the surface without its Zn atom and 2 F] + Zn(OH)₂", "eV": {"r²SCAN+rVV10": 4.46, "HSE06-D3(BJ)": 4.07, "rev-vdW-DF2": 3.58, "RPBE": 2.13, "ωB97M-V": 4.31}, "agreement": "The 4 methods with dispersion agree on the sign, and span 0.88 eV, or 20% of r²SCAN+rVV10's value. RPBE, without dispersion, has the same sign as r²SCAN+rVV10."}, {"quantity": "energy for the atom to leave as its plain halide", "definition": "[the starting surface] → [the surface without its Zn atom and 2 F] + ZnF₂", "eV": {"r²SCAN+rVV10": 4.03, "HSE06-D3(BJ)": 3.59, "rev-vdW-DF2": 3.09, "RPBE": 1.83, "ωB97M-V": 3.85}, "agreement": "The 4 methods with dispersion agree on the sign, and span 0.94 eV, or 23% of r²SCAN+rVV10's value. RPBE, without dispersion, has the same sign as r²SCAN+rVV10."}, {"quantity": "energy of the whole removal from this site", "definition": "[the starting surface] + 2 H₂O → [the surface without its Zn atom and 2 F] + Zn(OH)₂ + 2 HF", "eV": {"r²SCAN+rVV10": 4.65, "HSE06-D3(BJ)": 4.19, "rev-vdW-DF2": 3.66, "RPBE": 2.45, "ωB97M-V": 4.49}, "agreement": "The 4 methods with dispersion agree on the sign, and span 0.99 eV, or 21% of r²SCAN+rVV10's value. RPBE, without dispersion, has the same sign as r²SCAN+rVV10."}, {"quantity": "energy of the vacancy's healing", "definition": "[the surface without its Zn atom and 2 F] → [the surface without its Zn atom and 2 F, with its other metal atoms free to change sites]", "eV": {"HSE06-D3(BJ)": -0.65, "rev-vdW-DF2": -0.64, "RPBE": -0.57, "ωB97M-V": -0.68}}, {"quantity": "energy of the whole removal from the bulk crystal", "definition": "[one Zn atom's share of the bulk crystal] + 2 H₂O → Zn(OH)₂ + 2 HF", "eV": {"r²SCAN+rVV10": 3.47, "HSE06-D3(BJ)": 3.18, "rev-vdW-DF2": 2.73, "RPBE": 1.9, "ωB97M-V": 3.36}, "agreement": "The 4 methods with dispersion agree on the sign, and span 0.74 eV, or 21% of r²SCAN+rVV10's value. RPBE, without dispersion, has the same sign as r²SCAN+rVV10."}], "notes": ["The energies of leaving and removal are to the vacancy at the atom's own site. Adding the energy of healing gives them once its neighbours have moved."], "states": {"about": "All of these are r²SCAN+rVV10's, unless a key names another method. An atom's number is its place in the cell, and a bonded neighbour is any atom within about 1.3 times the sum of the covalent radii. A slab's gap and edges are those of the whole thin slab at its k-points, surface states and underside included, so they aren't the material's own. Where a molecule has no bound empty level, its LUMO is a state of its box. The dipole is the whole cell's, and is positive where its positive end is on top. Numbers differ from state to state. Positions are those of the reacting atom, its ligands and their bonded neighbours, or of the atoms around a vacancy, with the vacuum along +z.", "each": [{"state": "the starting surface", "formula": "Zn₄₈F₉₆", "bonded_neighbours_Å": {"Zn43": "F87 1.96, F100 2.00, F120 2.00, F97 2.00, F123 2.00"}, "bonds_that_tie_it_to_the_surface_Å": {"Zn43": [1.96, 2.0, 2.0, 2.0, 2.0]}, "bader_charges_e": {"Zn43": 1.52}, "gap_eV": {"r²SCAN+rVV10": 3.79, "HSE06-D3(BJ)": 5.55}, "band_edges_from_the_vacuum_eV": {"r²SCAN+rVV10": {"highest_filled": -8.34, "lowest_empty": -4.55}, "HSE06-D3(BJ)": {"highest_filled": -9.63, "lowest_empty": -4.08}}, "dipole_e_Å": -0.05, "positions_Å": "Zn43 9.98 6.24 13.81; F87 9.83 6.24 11.85; F97 11.22 4.68 13.87; F100 11.22 7.80 13.88; F120 8.77 4.68 14.12; F123 8.77 7.80 14.12"}, {"state": "the surface with 1 OH on its Zn atom and 1 F fewer", "formula": "Zn₄₈HOF₉₅", "other_starts_relaxed_by_dft_lie_higher_by_eV": [0.07, 0.17, 0.28], "bonded_neighbours_Å": {"Zn43": "F87 1.97, F97 2.00, F100 2.03, F120 2.04, O144 1.99"}, "bonds_that_tie_it_to_the_surface_Å": {"Zn43": [1.97, 2.0, 2.03, 2.04]}, "ligands'_bonds_to_metal_atoms_Å": ["OH: O144–Zn38 2.18, O144–Zn43 1.99, O144–Zn44 1.99"], "rise_from_its_starting_place_Å": 0.02, "bader_charges_e": {"Zn43": 1.49, "O144": -1.22, "sum over the ligands": -0.61}, "gap_eV": {"r²SCAN+rVV10": 3.81, "HSE06-D3(BJ)": 5.57}, "dipole_e_Å": 0.15}, {"state": "the surface with 2 OH on its Zn atom and 2 F fewer", "formula": "Zn₄₈H₂O₂F₉₄", "other_starts_relaxed_by_dft_lie_higher_by_eV": [0.15, 0.19, 0.22], "bonded_neighbours_Å": {"Zn43": "F87 1.98, F99 2.06, F119 2.06, O145 1.99, O143 1.99"}, "bonds_that_tie_it_to_the_surface_Å": {"Zn43": [1.98, 2.06, 2.06]}, "ligands'_bonds_to_metal_atoms_Å": ["OH: O143–Zn38 2.19, O143–Zn43 1.99, O143–Zn44 1.99", "OH: O145–Zn22 2.17, O145–Zn42 1.99, O145–Zn43 1.99"], "rise_from_its_starting_place_Å": 0.07, "bader_charges_e": {"Zn43": 1.45, "O143": -1.22, "O145": -1.22, "sum over the ligands": -1.23}, "gap_eV": {"r²SCAN+rVV10": 3.82, "HSE06-D3(BJ)": 5.58}, "band_edges_from_the_vacuum_eV": {"r²SCAN+rVV10": {"highest_filled": -8.04, "lowest_empty": -4.22}, "HSE06-D3(BJ)": {"highest_filled": -9.33, "lowest_empty": -3.74}}, "dipole_e_Å": 0.26, "positions_Å": "Zn22 13.28 4.69 13.92; Zn38 6.70 7.80 13.92; Zn42 9.98 3.15 13.84; Zn43 9.97 6.24 13.87; Zn44 9.96 9.33 13.83; F87 9.86 6.24 11.89; F99 11.29 7.82 13.71; F119 8.65 4.66 13.89; O143 8.83 7.79 14.40; H144 8.61 7.80 15.34; O145 11.14 4.70 14.32; H146 11.37 4.69 15.26"}, {"state": "H₂O", "formula": "H₂O", "bonded_neighbours_Å": {"H1": "O2 0.96"}, "bader_charges_e": {"H1": 0.57, "O2": -1.14}}, {"state": "HF", "formula": "HF", "bonded_neighbours_Å": {"H1": "F2 0.92"}, "bader_charges_e": {"H1": 0.72, "F2": -0.72}}, {"state": "the surface without its Zn atom and 2 F", "formula": "Zn₄₇F₉₄", "other_starts_relaxed_by_dft_lie_higher_by_eV": [0.1, 0.11], "bonded_neighbours_Å": {"F86": "Zn15 1.92, Zn17 1.93", "F96": "Zn42 1.90, Zn22 1.92", "F99": "Zn24 1.90, Zn43 1.91", "F119": "Zn42 1.91, Zn36 1.92", "Zn43": "F128 1.88, F99 1.91, F90 1.99, F124 2.08, F102 2.10", "Zn36": "F131 1.91, F119 1.92, F121 1.96, F118 2.06, F120 2.14", "Zn38": "F128 1.93, F132 1.93, F131 1.95, F123 2.15, F122 2.17, F121 2.22", "Zn22": "F127 1.92, F96 1.92, F97 1.97, F94 2.00, F95 2.18"}, "gap_eV": {"r²SCAN+rVV10": 3.79, "HSE06-D3(BJ)": 5.56}, "dipole_e_Å": 0.13, "positions_Å": "Zn22 13.20 4.50 13.74; Zn36 6.74 4.86 13.82; Zn38 6.72 7.88 14.09; Zn43 10.00 9.27 13.84; F86 9.79 6.23 11.87; F96 11.29 4.52 13.95; F99 11.41 7.98 13.91; F119 8.34 4.06 14.52"}, {"state": "Zn(OH)₂", "formula": "ZnH₂O₂", "bonded_neighbours_Å": {"Zn1": "O4 1.75, O2 1.75"}, "bader_charges_e": {"Zn1": 1.2, "O2": -1.16, "O4": -1.16}, "homo_lumo_gap_eV": {"r²SCAN+rVV10": 5.54, "HSE06-D3(BJ)": 6.57}, "positions_Å": "Zn1 7.83 8.36 8.22; O2 7.87 9.55 6.94; H3 8.67 9.52 6.41; O4 7.73 7.31 9.61; H5 7.32 6.46 9.42"}, {"state": "ZnF₂", "formula": "ZnF₂", "bonded_neighbours_Å": {"Zn1": "F3 1.71, F2 1.71"}, "bader_charges_e": {"Zn1": 1.36, "F3": -0.68}}, {"state": "the surface without its Zn atom and 2 F, with its other metal atoms free to change sites", "formula": "Zn₄₇F₉₄", "other_starts_relaxed_by_dft_lie_higher_by_eV": [0.11], "bonded_neighbours_Å": {"Zn38": "F122 1.93, F86 1.97, F96 2.01, F120 2.03, F131 2.03", "F86": "Zn38 1.97, Zn15 2.03, Zn17 2.03", "F96": "Zn42 1.98, Zn38 2.01, Zn22 2.12", "F120": "Zn24 2.03, Zn43 2.03, Zn38 2.03", "Zn43": "F122 1.93, F90 1.97, F101 2.01, F120 2.03, F123 2.03", "Zn42": "F82 1.96, F96 1.98, F115 2.00, F93 2.01, F131 2.02", "Zn24": "F128 1.94, F127 1.94, F120 2.03, F98 2.03, F99 2.14, F97 2.14", "Zn36": "F119 1.88, F130 1.91, F117 2.01, F118 2.07, F131 2.07"}, "gap_eV": {"r²SCAN+rVV10": 3.79, "HSE06-D3(BJ)": 5.55}, "dipole_e_Å": 0.3}]}, "run_times": ["r²SCAN+rVV10 relaxation in our DFT code, with the learned potential PET-MAD choosing the steps, 14 runs (141 to 146 atoms): 34 to 225 s each on 16 vCPUs (AMD EPYC, Intel Xeon).", "r²SCAN+rVV10 single point in our DFT code, with a search for lower electronic states, 14 runs (141 to 146 atoms): 64 to 301 s each on 16 vCPUs (AMD EPYC, Intel Xeon, Intel Xeon 6975P-C).", "search for low forms with the learned potential PET-MAD and D3(BJ), 6 runs (141 to 146 atoms): 1,740 to 4,785 s each on 16 vCPUs (AMD EPYC, Intel Xeon).", "search for low forms with the learned potential PET-MAD and D3(BJ), 2 runs (141 to 144 atoms): 1,988 to 2,667 s each on 32 vCPUs (AMD EPYC, Intel Xeon).", "rev-vdW-DF2 single point in our DFT code, with a search for lower electronic states, 5 runs (141 to 146 atoms): 45 to 83 s each on 16 vCPUs (AMD EPYC).", "RPBE single point in our DFT code, with a search for lower electronic states, 5 runs (141 to 146 atoms): 33 to 85 s each on 16 vCPUs (AMD EPYC, Intel Xeon).", "HSE06-D3(BJ) single point in our DFT code, with a search for lower electronic states, 2 runs (141 to 144 atoms): 16 to 18 s each on one H200.", "ωB97M-V single point in our DFT code, with a search for lower electronic states, 2 runs (141 to 144 atoms): 42 to 44 s each on one H200.", "HSE06-D3(BJ) single point in our DFT code, with a search for lower electronic states, 3 runs (141 to 146 atoms): 18 to 29 s each on one H100.", "ωB97M-V single point in our DFT code, with a search for lower electronic states, 3 runs (141 to 146 atoms): 42 to 58 s each on one H100.", "search for a molecule's low forms with the learned potential OrbMol-v2, 4 runs (2 to 5 atoms): 8 to 16 s each on 8 vCPUs (AMD EPYC, Intel Xeon).", "r²SCAN+rVV10 relaxation of a molecule in our DFT code, with the learned potential OrbMol-v2 choosing the steps, 4 runs (2 to 5 atoms): 12 to 52 s each on 16 vCPUs (AMD EPYC, Intel Xeon).", "r²SCAN+rVV10 single point of a molecule in our DFT code, with a search for lower electronic states, 4 runs (2 to 5 atoms): 30 to 96 s each on 8 vCPUs (AMD EPYC, Intel Xeon).", "rev-vdW-DF2 single point of a molecule in our DFT code, with a search for lower electronic states, 4 runs (2 to 5 atoms): 16 to 79 s each on 8 vCPUs (AMD EPYC, Intel Xeon).", "RPBE single point of a molecule in our DFT code, with a search for lower electronic states, 4 runs (2 to 5 atoms): 9 to 28 s each on 8 vCPUs (AMD EPYC).", "HSE06-D3(BJ) single point of a molecule in our DFT code, with a search for lower electronic states, 4 runs (2 to 5 atoms): 19 to 58 s each on 8 vCPUs (AMD EPYC).", "ωB97M-V single point of a molecule in our DFT code, with a search for lower electronic states, 4 runs (2 to 5 atoms): 60 to 137 s each on 8 vCPUs (AMD EPYC).", "r²SCAN+rVV10 single point of the bulk crystal in our DFT code, with a search for lower electronic states (6 atoms): 3 s on 16 vCPUs (AMD EPYC).", "rev-vdW-DF2 single point of the bulk crystal in our DFT code, with a search for lower electronic states (6 atoms): 4 s on 16 vCPUs (AMD EPYC).", "RPBE single point of the bulk crystal in our DFT code, with a search for lower electronic states (6 atoms): 3 s on 16 vCPUs (AMD EPYC).", "HSE06-D3(BJ) single point of the bulk crystal in our DFT code, with a search for lower electronic states (6 atoms): 47 s on 16 vCPUs (AMD EPYC).", "ωB97M-V single point of the bulk crystal in our DFT code, with a search for lower electronic states (6 atoms): 15 s on one H200."]}